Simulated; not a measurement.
{"formula": "TiW3N4", "space_group": "Pm-3m", "property": "surface energy and work function", "of": {"face": "(3 1 0)", "terminations": ["W2N2, with TiWN2 at 0.68 Å beneath it as cut", "TiWN2, with W2N2 at 0.68 Å beneath it as cut"]}, "method": {"name": "r²SCAN on a slab", "program": "dft", "known_error": "In our r²SCAN tests, work functions were 0.2 eV too low on average and up to 0.7 (37 faces of 16 crystals), and five elements' mean surface energies within 21% of measurement; compounds' are untested."}, "notes": ["The surface stress is rough: in our test on one face of a metal, it went from 0.8 to 1.9 N/m with the mesh and the thickness.", "The cut breaks 23.9 Ti–W (3.04 Å), 23.9 W–W (3.04 Å), 20.5 W–N (2.15 Å) and 6.8 Ti–N (2.15 Å) bonds per nm², for the two new faces together.", "The slab's two sides differ, so its energy and stress are their means, and any pair of numbers is in the order of the terminations.", "The slab is bare and stoichiometric. A learned potential (PET-OMat) chose its cut and starting positions, from which r²SCAN relaxed it, with its middle held. A reconstruction may have been missed, and no other thickness was tried.", "The values leave out spin–orbit coupling."], "caution": "Some of these results are doubtful; see the notes after them.", "structure": {"cell": {"a": 4.305}, "sites": [["Ti", "1a", 0, 0, 0], ["W", "3c", 0, 0.5, 0.5], ["N", "1b", 0.5, 0.5, 0.5], ["N", "3d", 0.5, 0, 0]], "relaxed_in": "r²SCAN", "starting_structure": "an ordered model of a disordered alloy, made by putting other elements into a structure from the Materials Project or the Crystallography Open Database and relaxing it with the learned potential PET-OMat", "slab": {"atoms": 64, "thickness_A": 10.9, "surface_cell": {"a": 4.31, "b": 13.61, "gamma": 90.0}}}, "values": {"mean_surface_energy_J_per_m2": null, "work_function_eV": [4.3, 3.84], "mean_tensile_surface_stress_averaged_over_directions_N_per_m": 6.1, "outer_atoms_move_out_from_slab_middle_A": [{"W": {"least": -0.32, "greatest": -0.18}, "N": -0.07}, {"W": -0.2, "N": 0.22, "Ti": -0.01}]}, "ground_state": {"method": "r²SCAN", "program": "dft", "energy_above_hull_meV_per_atom": 534, "magnetic_order": "none"}, "notes_on_the_results": {"notes": ["Relaxed in a learned potential, the crystal would itself distort in this face's cell. That may have lowered the surface energy by up to 1.03 J/m², so it isn't given as a value. The slab's free planes may have distorted too, so its other values are less sure.", "Relaxing moves N atoms by up to 1.1 Å, so the values are of a face that has rearranged, and may no longer end as it was cut."]}, "run_times": {"this_property": ["The learned potential PET-OMat, first guess at the structure, which DFT may not use (8 atoms): 10 s on 4 vCPUs (Intel Xeon).", "The learned potential PET-OMat, screening and relaxations of candidate slabs, 3 runs (at most 112 atoms): from 56 s (1 face) to 2.8 min (7 faces) on 16 vCPUs (AMD EPYC), summing to 4.7 min.", "r²SCAN relaxation in a fixed cell, 4 runs (cell with vacuum): from 20 s (24 atoms, 81 k-points, 9 steps) to 4.9 min (64 atoms, 27 k-points, 20 steps) on 16 vCPUs (AMD EPYC), summing to 9.2 min.", "r²SCAN single point, 4 runs (cell with vacuum): from 12 s (24 atoms, 169 k-points) to 99 s (64 atoms, 52 k-points) on 16 vCPUs (AMD EPYC), summing to 4.0 min.", "r²SCAN single point, 3 runs (8 atoms): from 14 s (2,187 k-points) to 35 s (2,496 k-points) on 4 vCPUs (AMD EPYC), summing to 65 s.", "Together these used 4.9 vCPU-hours.", "These runs were for 4 cuts of its faces together."]}}